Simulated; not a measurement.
{"formula": "Y4Mg3Pd", "space_group": "P4/mmm", "property": "electric field gradients and quadrupole couplings", "method": {"name": "r²SCAN", "program": "our DFT code", "known_error": "In our tests on 74 crystals, none a known magnet or with a U, 83 quadrupole couplings lay typically 10% from the measured ones, but small ones can be far off, and in four salts with nearly degenerate d orbitals Fe's Mössbauer splittings were mostly 1.6 to 3 times too large."}, "notes": ["The gradients are for atoms at rest. Vzz is the tensor's principal value of largest size. A coupling is the size of eQVzz/h, for the isotope's tabulated quadrupole moment Q (Stone, IAEA, INDC(NDS)-0833, 2021). A site's number counts its element's sites in the structure's order.", "The gradient at Pd is what is left of large parts that cancel. In our repeats of gradients over 0.3 × 10²¹ V/m² that passed our other checks, our DFT code's and VASP's sizes differed by over a quarter at 3 of 36 sites of Pd and 12 of 55 of Pt.", "The gradients are those of the magnetic state, whose order, uneven filling of the orbitals or slight distortion can give a site a gradient or an asymmetry that the structure's symmetry forbids. Where it makes a site's atoms differ, the largest is given. An NQR line leaves out the hyperfine field of that order, which would split it."], "caution": "Some of these results are doubtful; see the notes after them.", "structure": {"cell": {"a": 3.672, "c": 15.348}, "sites": [["Y", "2g", 0, 0, 0.1304], ["Y", "2g", 0, 0, 0.3932], ["Mg", "1c", 0.5, 0.5, 0], ["Mg", "2h", 0.5, 0.5, 0.2589], ["Pd", "1d", 0.5, 0.5, 0.5]], "relaxed_in": "r²SCAN", "starting_structure": "a calculated one from the Alexandria database"}, "values": {"sites": {"Y1": {"Vzz_1e21_V_per_m2": 0.05, "asymmetry": 0.0}, "Y2": {"Vzz_1e21_V_per_m2": 1.6, "asymmetry": 0.0}, "Mg1": {"Vzz_1e21_V_per_m2": 0.1, "asymmetry": 0.0, "Vzz_axis": "along c", "isotope": "25Mg", "quadrupole_coupling_size_MHz": 0.485, "highest_NQR_line_MHz": 0.146}, "Mg2": {"Vzz_1e21_V_per_m2": 0.21, "asymmetry": 0.0, "Vzz_axis": "along c", "isotope": "25Mg", "quadrupole_coupling_size_MHz": 1.02, "highest_NQR_line_MHz": 0.306}, "Pd": {"Vzz_1e21_V_per_m2": -3.94, "asymmetry": 0.0, "isotope": "105Pd", "quadrupole_coupling_size_MHz": 62.9, "highest_NQR_line_MHz": 18.9}}}, "ground_state": {"method": "r²SCAN", "program": "our DFT code", "energy_above_hull_meV_per_atom": 27, "magnetic_order": "antiferromagnetic", "kind_of_order_is_decided_in_this_method": false}, "notes_on_the_results": {"notes": ["At Mg1, a coarser mesh of k-points changes the gradient by 13%.", "At Y1, Y2 and Pd, a coarser mesh of k-points may change the gradient by up to a quarter, or by 0.04 × 10²¹ V/m² where it is small.", "The remaining notes are on the crystal's structure and ground state.", "The magnetic order is undecided, since the lowest states are too close to rank with confidence. Only some starts reach its moments, and DFT often gives such a metal moments that the real one lacks, so this one's may not be real."]}, "run_times": {"this_property": ["Our DFT code, r²SCAN single point with electric field gradients, 2 runs (8 atoms, spin-polarised): 37 s (864 k-points) and 92 s (1,936 k-points) on 16 vCPUs."]}}